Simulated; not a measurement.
{"formula": "RbSmTe2", "space_group": "R-3m", "property": "effective masses", "method": {"name": "r²SCAN+rVV10 without spin–orbit coupling or phonons, as the bare bands' conductivity masses, averaged over each edge's carriers at 300 K", "program": "Our DFT code and BoltzTraP2 26.3.1", "known_error": "We have no test with 4f electrons in the core, and in our tests against HSE06 with spin–orbit coupling, r²SCAN's mean masses were 8% off for the electrons of 12 semiconductors and 13% off for the holes of nine, which were mostly too light."}, "notes": ["A carrier's mass is the harmonic mean over directions.", "The distance to the next band is the least at one k-point, among the states within 0.1 eV of the edge.", "Spin–orbit coupling on its heavy atoms can change the masses markedly.", "Real 4f levels, which are left out, can lie within the gap, and then take the place of a band edge.", "Spin–orbit coupling splits a degenerate valence top, and can make the holes' density-of-states mass lighter.", "Coordinates of k are in the reciprocal axes of the conventional cell.", "The remaining notes are on the crystal's structure and ground state.", "Sm is calculated as trivalent, with its 4f electrons held in the core, so their moment and levels are left out. Its PAW file is pslibrary's, regenerated with an added f projector that was set by agreement with VASP.", "Sm's empty 4f level may really lie below the conduction band, and narrow the gap.", "The gap in r²SCAN+rVV10 is typically 20 to 30% too narrow, by our tests.", "With spin–orbit coupling a gap in r²SCAN+rVV10 is usually too narrow, so it needn't be nearer the real one than the gap without.", "The ground state's values with spin–orbit coupling are our DFT code's without it, plus the changes that VASP finds in r²SCAN, since our DFT code can't add it with our PAW files that hold 4f electrons in the core."], "caution": "The crystal's structure or ground state is in some doubt; see the notes after the results.", "structure": {"cell": {"a": 4.555, "c": 25.334}, "sites": [["Rb", "3a", 0, 0, 0], ["Sm", "3b", 0, 0, 0.5], ["Te", "6c", 0, 0, 0.2352]], "relaxed_in": "r²SCAN+rVV10", "starting_structure": "a calculated one from the Materials Project"}, "values": {"electron_mass_mₑ": 0.49, "electron_masses_by_direction_mₑ": {"in the ab plane": 0.42, "along c": 0.72}, "electron_density_of_states_mass_mₑ": 1.3, "effective_density_of_conduction_states_at_300_K_per_cm3": 3.8e+19, "conduction_bottom_at": "zone-boundary point k = (0, 0.5, 1)", "distance_to_the_next_conduction_band_eV": 1.99, "hole_mass_mₑ": 0.53, "hole_masses_by_direction_mₑ": {"in the ab plane": 0.38, "along c": 2.4}, "hole_density_of_states_mass_mₑ": 1.1, "effective_density_of_valence_states_at_300_K_per_cm3": 2.7e+19, "valence_top_at": "Γ", "distance_to_the_next_valence_band_eV": 0.0}, "ground_state": {"method": "r²SCAN+rVV10", "program": "our DFT code", "energy_above_hull_meV_per_atom": 0, "magnetic_order_without_4f_moments": "none"}, "notes_on_the_results": {"notes": ["Two bands meet at the valence top.", "The remaining notes are on the crystal's structure and ground state.", "The ground state's band edges weren't searched for again with spin–orbit coupling, so its gap with that may be too wide."]}, "run_times": {"this_property": ["Our DFT code, r²SCAN+rVV10 single point with band energies, 4 runs (4 atoms, 64 k-points): from 10 s (bands at 48 k-points) to 19 s (bands at 255 k-points) on 4 vCPUs (AMD EPYC), summing to 63 s.", "Our DFT code, r²SCAN+rVV10 single point with band energies, 2 runs (4 atoms, 64 k-points, bands at 320 k-points): 6 s each on 16 vCPUs (AMD EPYC).", "BoltzTraP2, band interpolation and Boltzmann transport (4 atoms, 4 bands, 723 irreducible k-points): 29 s on 4 vCPUs (AMD EPYC).", "Together these used 9.3 vCPU-minutes."]}}